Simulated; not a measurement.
{"fragment": "OH", "formula": "HO", "covered_by": "PF3*, 3 in the cell, or 3.0 a nm²", "face": "Rh(111)", "about": "Part of a network of reactions for the thermal atomic layer deposition of Rh on itself. The slab was cut from the crystal at rev-vdW-DF2's lattice (a = 3.811 Å), and is 6.6 Å thick, with its lowest 50% of atoms held. In rev-vdW-DF2's tests of this slab with Cl, CO and an adatom, a finer k-mesh than the energies' moved an energy of adsorption by up to 0.01 eV (0.6%), a wider cell (where the site was the same) by 0.04 eV (2.1%), and more held layers by 0.06 eV (3.0%), where the percentages are of those energies' mean size. The clean slab has no moment in rev-vdW-DF2, but r²SCAN+rVV10 has a magnetic state that is 3 meV an atom lower, which isn't used.", "method": "Plane-wave PAW DFT in our DFT code. rev-vdW-DF2 made the structures and vibrations, from starts that learned potentials proposed, and r²SCAN+rVV10, optB88-vdW and RPBE are single points on those structures. optB88-vdW is close kin to rev-vdW-DF2, so their agreement shows little. RPBE has no dispersion, so it binds large fragments too weakly, to the slab and to each other. A star marks what is adsorbed. Energies are electronic, with no zero-point energy unless they say so. PET-MAD ran with D3 dispersion. The slab is Rh64, with its lowest 32 atoms held, in a cell of 1.01 nm² by 22.5 Å, with a dipole correction. Its k-mesh is 2×2 shifted for structures and 3×3 shifted for energies, which are extrapolated from a Gaussian smearing of 0.2 eV. Each energy had a search for lower electronic states. rev-vdW-DF2's also tested for a magnet, and the other methods have spin only where it found one. In a bond or a structure the slab's atoms are marked (s) and the layer's (l), and z is from the slab's highest atom under the layer alone. Atoms count as bonded within 1.22 times the sum of their covalent radii plus 0.1 Å, and hollows of different stacking aren't told apart. Wavenumbers are with the slab held still, so by the reduced mass the stretch of a bond to one of its atoms is too low, by up to about half where that atom is much the lighter. The layer is held still too, so the stretch of a heavy atom's bond to one of its light atoms can be several times too low. The layer's copies are spectators, and whatever the equation names is added to them. Every structure has that same count, which stay whole on the slab but are arranged anew, and its energy is taken against the layer alone, as its own search arranged it, which needn't be the lowest way. What is added can squeeze the spectators into the rest of a small cell, which can cost more than on a wide face at this coverage. Only a metal atom that is added, bare or in a complex, may bond to spectators, and not if one of its ligands is their like. Any other bond to one counts as another species, and so as another step. Whether such a layer would form, or last at a process's temperature, isn't tested here.", "the_layer_alone_in_rev-vdW-DF2": {"copies_by_their_bonds": {"P to 1 Rh": 3}}, "known_errors": ["Against 9 binding energies of H, O and small molecules on Ru, Rh and Ir, derived from measurements, the mean absolute error was 0.33 eV (29% of the mean size) in rev-vdW-DF2, 0.49 (43%) in r²SCAN+rVV10, 0.33 (29%) in optB88-vdW and 0.29 (25%) in RPBE. In rev-vdW-DF2, all of them were too strong. RPBE's error is mostly that of NH₃ and two alkanes, which it binds too weakly or not at all. In rev-vdW-DF2, 7 differences between them of over 0.2 eV (0.61 on average) were 25% off, and 100% had the right sign. So rev-vdW-DF2 missed our pass mark (0.2 eV and 25%, with differences under 50% off and 85% right in sign). Trends between faces are barely tested. No measured case had a halogen, a precursor or a large ligand, or was on Mo or a compound.", "That check is of clean faces. Among spectators only two values were checked, water's binding among O on Ru and CO's barrier to burning among O on Rh (with 0.44 of a layer, against the measured 0.5), and the mean absolute error was 0.18 eV (20% of the mean size) in rev-vdW-DF2, 0.33 (37%) in r²SCAN+rVV10, 0.18 (21%) in optB88-vdW and 0.27 (30%) in RPBE. These are too few for a pass.", "A lower arrangement may exist. A fragment that is no step's reactant has seldom had such a start.", "Of 161 random states and tops on covered faces, a search twice as long from another seed found one lower by over 0.1 eV for 29 (18%), by 1.12 eV at most, and only a higher one for 25. It found one for 1 of the 2 that had none.", "In 14 random cases with no spin in the narrower cells, VASP's r²SCAN+rVV10 gave the saddles' heights over their two ends within 0.008 eV of this program's on average (1.0% of their mean size), and 0.04 eV at worst."], "search": "The learned potential PET-MAD relaxed 72 starts, and then 32 changes to the lowest. Another learned potential relaxed the lowest again. DFT relaxed 5 of the proposed structures.", "reaction": "H2O(g) → OH* + 0.5 H2(g)", "its_energy_eV": {"covered": {"rev-vdW-DF2": -0.02, "r²SCAN+rVV10": -0.18, "optB88-vdW": -0.07, "RPBE": 0.55, "range": "0.73 eV, 356% of their mean size (0.16 eV without RPBE)", "signs": "differ, but only by RPBE's"}, "clean": {"rev-vdW-DF2": -0.02, "r²SCAN+rVV10": -0.18, "optB88-vdW": -0.05, "RPBE": 0.53}}, "rise_from_the_clean_face_eV": {"rev-vdW-DF2": 0.0, "r²SCAN+rVV10": 0.0, "optB88-vdW": -0.02, "RPBE": 0.02, "range": "0.04 eV, of values near zero (0.02 eV without RPBE)", "signs": "too near zero to tell"}, "in_rev-vdW-DF2": {"bonded": "O to 3 Rh", "bonded_on_the_clean_face": "O to 3 Rh", "bonds_to_the_slab_Å": {"O1–Rh(s)": [2.13, 2.15, 2.15]}, "own_bonds_Å": {"O1–H2": 0.97}, "bader_charge_e": -0.44, "bader_charges_e": {"O1": -1.03, "H2": 0.59}, "work_function_eV": {"the_layer_alone": 5.61, "with_it": 5.33}, "wavenumbers_cm-1": "210 213 393 466 493 3619", "to_the_nearest_spectators_Å": ["H2–F(l) 2.88", "O1–F(l) 3.58", "O1–F(l) 4.57"], "structure_Å": "O1 0.00 0.00 1.29; H2 -0.01 -0.04 2.27; Rh(s) 0.02 -1.58 -0.16; Rh(s) -1.35 0.79 -0.14; Rh(s) 1.39 0.79 -0.15; F(l) 0.80 -2.72 2.95; F(l) 3.19 -0.31 2.90; F(l) 0.82 4.19 2.92"}, "run_times": ["a search for a fragment's layers with the learned potential PET-MAD (96 atoms): 1,648 s on 16 vCPUs (AMD EPYC).", "anneals by molecular dynamics, and relaxations with a learned potential, and not DFT (76 atoms): 96 s on one shared H100.", "relaxations with a learned potential, and not DFT, 2 runs (76 to 78 atoms): 1 s each on one shared H100.", "rev-vdW-DF2 relaxation of a slab in our DFT code, 9 runs (76 to 78 atoms): 60 to 151 s each on 16 vCPUs (AMD EPYC, Intel Xeon).", "rev-vdW-DF2 single point on a slab in our DFT code, with a search for lower electronic states, 4 runs (76 to 78 atoms): 48 to 929 s each on 16 vCPUs (AMD EPYC, Intel Xeon).", "a search for a fragment's poses with the learned potential PET-MAD (66 atoms): 67 s on 16 vCPUs (AMD EPYC).", "a search for a fragment's poses among spectators with the learned potential PET-MAD (78 atoms): 335 s on 16 vCPUs (Intel Xeon).", "r²SCAN+rVV10 single point on a slab in our DFT code, with a search for lower electronic states, 2 runs (76 to 78 atoms): 117 to 398 s each on 16 vCPUs (AMD EPYC, Intel Xeon).", "optB88-vdW single point on a slab in our DFT code, with a search for lower electronic states, 2 runs (76 to 78 atoms): 39 to 65 s each on 16 vCPUs (AMD EPYC).", "RPBE single point on a slab in our DFT code, with a search for lower electronic states, 2 runs (76 to 78 atoms): 44 to 70 s each on 16 vCPUs (AMD EPYC, Intel Xeon).", "rev-vdW-DF2 force constants of an adsorbate by finite differences in our DFT code (78 atoms): 154 s on 16 vCPUs (AMD EPYC)."]}